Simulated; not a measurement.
{"formula": "Co2RhSe6", "space_group": "C2/m", "property": "Bader charges", "method": {"name": "r²SCAN, with Bader's analysis of the density", "program": "our DFT code", "known_error": "In our tests on over 100 crystals, our DFT code's and VASP's mean charges of an element differed by 0.01 e in the median, and by about 0.3 e at most, in perchlorates, where our DFT code's match a calculation with all the electrons."}, "notes": ["Sites are numbered by element in the order of the structure's list, and are given only where an element's atoms differ by 0.05 e or more.", "A Bader charge is not an oxidation state: in a salt it's usually smaller, and in an alloy it also counts how the atoms share the space.", "Our own script averages the atoms' charges, and gives any maximum of the density on a bond between two like atoms of a non-metal or metalloid to those atoms.", "Electrons between the atoms, as in an electride, count as an atom's unless the density has a maximum there."], "structure": {"cell": {"a": 17.998, "b": 3.595, "c": 4.999, "beta": 90.51}, "sites": [["Co", "4i", 0.3399, 0, 0.4823], ["Rh", "2a", 0, 0, 0], ["Se", "4i", 0.125, 0, 0.7933], ["Se", "4i", 0.2153, 0, 0.2761], ["Se", "4i", 0.4548, 0, 0.6985]], "relaxed_in": "r²SCAN", "starting_structure": "a calculated one from the Open Quantum Materials Database"}, "values": {"mean_charges_e": {"Co": 0.52, "Rh": 0.29, "Se": -0.22}, "charges_of_unlike_sites_e": {"Se1": -0.29, "Se2": -0.25, "Se3": -0.13}, "mean_basin_volumes_Å3": {"Co": 10.5, "Rh": 15.3, "Se": 20.9}}, "ground_state": {"method": "r²SCAN", "program": "our DFT code", "energy_above_hull_meV_per_atom": 16, "magnetic_order": "none"}, "run_times": {"this_property": ["Our DFT code, r²SCAN single point with Bader charges (9 atoms, 540 k-points): 16 s on 16 vCPUs (AMD EPYC)."]}}